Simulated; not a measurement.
{"molecule": "WCl5(NCO)", "what": "The cross section and rate for the ionisation of pentachloro(isocyanato)tungsten by electrons, with its polarisability, in the gas", "formula": "CCl5NOW", "ligands": {"NCO": "isocyanato"}, "about": "Each species is calculated as one molecule in vacuum, in its lowest form found. Molecules are chosen to fill series, and some have never been made.", "series": ["The ions of WCl5X, in the gas"], "method": {"structure": "The lowest form found of the neutral, a singlet, from starts that the learned potential OrbMol-v2 proposed. It was relaxed in ωB97X-D3(BJ), in PySCF.", "cross_section": "The binary-encounter-Bethe (BEB) model of Kim and Rudd (Phys. Rev. A 50, 3954), a formula with no fitted constant, on the binding and kinetic energies of Hartree–Fock orbitals from PySCF 2.15.1. Those are in def2-TZVP. The level with the largest share (74%) of the orbital that ωB97X-D3(BJ)'s ion lacks is moved to ωB97M-V's vertical ionisation energy, as is any that lies above that, and the others keep Hartree–Fock's energies, which are often too deep. The rates depend strongly on those levels, so they're rougher than the peak. It's the total over all the ions that a collision gives, but leaves out excitation followed by autoionisation. Orbitals of like energies are listed together. Atoms beyond Ne have that basis uncontracted, and SBKJC core potentials, after Huo and Kim (Chem. Phys. Lett. 319, 576). Ionisation from those cores is left out.", "on_G₀W₀'s_levels": "The same sum, on ωB97X-D3(BJ)'s orbitals in that basis, with their binding energies from PySCF's G₀W₀ (density-fitted, by analytic continuation), and with no level moved. Each estimates a band of the photoelectron spectrum, without spin–orbit coupling, though beyond about 20 eV a real band often breaks up into satellites. Levels that DFT puts deeper than 40 eV only keep DFT's energies, and are marked so. A level's make-up is Löwdin's, in the free atoms' orbitals.", "dipole_and_polarisability": "ωB97M-V without its VV10 term, in PySCF, with all electrons in x2c-TZVPPall and diffuse functions. The polarisability is the electronic part alone, from the dipole in small static fields."}, "checks_against_measurements": ["On 1 measured peak cross section of a transition metal's compound, BEB on Hartree–Fock's levels is off by 0.30 Å² (2.0%), but that is too few to judge. BEB on G₀W₀'s levels is off by 9.7%.", "The rates, and the cross sections away from the peak, aren't checked.", "On 23 measured first photoelectron bands of transition metals' compounds (mostly closed shells), G₀W₀ is off by a mean of 0.25 eV (2.6%) and at most 0.7 eV, which passes the limit of 5% that was set beforehand. Their deeper levels aren't checked.", "On 16 measured polarisabilities (of hydrides, halides, three metallocenes and OsO4), ωB97M-V is off by a mean of 0.31 Å³ (3.6%), which passes the limit of 6% that was set beforehand, as do its trends. It had no case like this one, so this counts as unchecked."], "vertical_ionisation_energy_eV": {"ωB97M-V": 11.13, "PBE0-D3(BJ)": 10.66, "r²SCAN-D4": 10.31, "B2GP-PLYP-D3(BJ)": 10.94}, "Hartree–Fock_orbitals_[binding_eV,kinetic_eV,electrons]": [[12.2, 26.3, 2, "moved to the ionisation energy"], [12.3, 31.9, 4], [12.8, 31.0, 4], [13.1, 30.5, 4], [13.2, 24.0, 2], [13.3, 26.5, 2], [15.0, 27.0, 4], [15.8, 28.6, 6], [16.0, 22.0, 2], [17.2, 24.8, 2], [17.2, 29.7, 2], [19.0, 45.4, 4], [20.8, 66.6, 2], [22.5, 56.5, 2], [30.1, 16.2, 8], [31.1, 14.4, 2], [35.1, 59.5, 2], [41.3, 75.7, 2], [60.3, 50.7, 6], [101.1, 37.2, 2], [311.7, 435.9, 2], [425.3, 601.7, 2], [562.2, 794.4, 2]], "BEB_cross_section_Å²": {"12 eV": 0.0982, "15 eV": 1.76, "20 eV": 6.55, "30 eV": 13.8, "50 eV": 20.2, "70 eV": 21.7, "100 eV": 21.4, "200 eV": 17.2, "500 eV": 10.2, "1000 eV": 6.18}, "its_peak": {"eV": 78, "Å²": 21.8}, "BEB_rate_coefficient_for_Maxwellian_electrons_m³_per_s": {"kT = 2 eV": {"value": 2.4e-16, "with_the_methods'_highest_and_lowest_ionisation_energies": [2.4e-16, 2.9e-16]}, "kT = 3 eV": {"value": 2.7e-15, "with_the_methods'_highest_and_lowest_ionisation_energies": [2.7e-15, 3e-15]}, "kT = 5 eV": {"value": 2.2e-14, "with_the_methods'_highest_and_lowest_ionisation_energies": [2.2e-14, 2.3e-14]}, "kT = 10 eV": {"value": 1.3e-13, "with_the_methods'_highest_and_lowest_ionisation_energies": [1.3e-13, 1.4e-13]}}, "on_G₀W₀'s_levels": {"G₀W₀_levels_[binding_eV,kinetic_eV,electrons,make-up]": [[11.1, 26.7, 2, "100% Cl 3p"], [11.1, 33.7, 4, "78% Cl 3p"], [11.7, 31.6, 8, "78% Cl 3p"], [11.9, 24.3, 2, "99% Cl 3p"], [12.0, 27.4, 2, "94% Cl 3p"], [13.4, 27.2, 4, "86% Cl 3p"], [13.9, 27.4, 2, "83% Cl 3p"], [14.3, 23.3, 2, "65% Cl 3p, 34% W 5d"], [14.3, 30.8, 4, "49% Cl 3p, 30% W 5d"], [15.1, 30.3, 2, "59% Cl 3p, 32% W 5d"], [15.3, 25.1, 2, "72% Cl 3p"], [16.8, 44.8, 4, "36% O 2p, 35% C 2p"], [18.0, 69.7, 2, "62% O 2p"], [19.1, 55.0, 2, "43% N 2p"], [25.1, 16.2, 8, "92% Cl 3s"], [25.9, 14.5, 2, "77% Cl 3s"], [29.4, 61.0, 2, "45% N 2s, 26% C 2p"], [34.9, 77.0, 2, "55% O 2s"], [53.8, 50.5, 6, "98% W 5p", "DFT's"], [89.9, 37.6, 2, "97% W 5s", "DFT's"], [284.7, 435.2, 2, "99% C 1s", "DFT's"], [393.9, 601.2, 2, "100% N 1s", "DFT's"], [525.6, 793.7, 2, "100% O 1s", "DFT's"]], "BEB_cross_section_Å²": {"12 eV": 0.379, "15 eV": 3.43, "20 eV": 9.66, "30 eV": 18.1, "50 eV": 24.9, "70 eV": 26.3, "100 eV": 25.5, "200 eV": 20.1, "500 eV": 11.7, "1000 eV": 7.08}, "its_peak": {"eV": 72, "Å²": 26.3}, "BEB_rate_coefficient_for_Maxwellian_electrons_m³_per_s": {"kT = 2 eV": 4.6e-16, "kT = 3 eV": 4.5e-15, "kT = 5 eV": 3.3e-14, "kT = 10 eV": 1.8e-13}, "agreement": "Its first level, at 11.09 eV, is 1% below ωB97M-V's vertical ionisation energy without its spin–orbit shift. Its peak is 21% above that on Hartree–Fock's levels, and its rate at kT = 3 eV is 67% above theirs."}, "in_ωB97M-V": {"dipole_moment_D": 0.62, "mean_polarisability_Å³": 23.5}, "atoms_in_ωB97X-D3(BJ)_Å": "W 0.000 0.000 0.000; Cl -1.365 -0.311 -1.798; Cl -1.391 -1.279 1.280; Cl -1.182 1.865 0.579; Cl 1.186 -1.865 -0.572; Cl 1.398 1.279 -1.274; O 2.580 0.606 3.371; C 1.882 0.440 2.463; N 1.153 0.265 1.517", "run_times": ["ωB97X-D3(BJ) relaxations of a neutral species, with its vibrations, and its single points in four functionals and with spin–orbit coupling, and its ions at that structure, its Hartree–Fock orbitals and its dipole in small fields, in PySCF (9 atoms): 2,662 s on 8 vCPUs (AMD EPYC).", "ωB97X-D3(BJ) single points of a neutral and its cation, with the neutral's Hartree–Fock orbitals and G0W0 levels, in PySCF (9 atoms): 284 s on 8 vCPUs (Intel Xeon)."]}